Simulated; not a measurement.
{"formula": "NdRhSi2", "space_group": "Cmcm", "property": "relaxed structure and formation energy", "method": {"name": "r²SCAN", "program": "our DFT code", "known_error": "On compounds of trivalent lanthanides with 4f in the core in our tests, it missed measured volumes by 1.5% and five formation enthalpies by 0.1 eV per atom on average. Its competing phases and elements may have used one too. Put on one zero, their energies agreed within 0.13 meV per atom in nine of ten, but about one magnetic run in fifty ended in another state."}, "notes": ["A learned potential took the relaxation's first steps, and DFT finished it. No distortion of lower symmetry was looked for, except any that an order of spins or orbitals brings, so the crystal may be unstable against one.", "The hull is built from a list of measured and predicted phases of these elements, in the same method. Most of those were relaxed by a learned potential and then loosely by DFT, which in a few left the potential's cell as it was.", "The states at the Fermi level are averaged over about 0.1 eV.", "A label such as Si1 counts that element's sites, in the structure's order.", "The formation energy is relative to double hcp Nd, fcc Rh and diamond Si.", "Our list of phases has no other structure of this formula, so none was compared.", "Nd is calculated as trivalent, with its 4f electrons held in the core, so their moment and levels are left out. Its PAW file is pslibrary's, regenerated with an added f projector that was set by agreement with VASP.", "Holding 4f in the core leaves false steps in formation energy from one lanthanide to the next. The energy above the hull mostly cancels these steps. A frozen 4f shell overstates the lanthanides' contraction. In our r²SCAN tests against measured cells, insulators' volumes were typically 2% too large with Pr or Nd and 1 to 2% too small with Dy to Tm, against 0.5% too large with Y, La or Lu."], "structure": {"cell": {"a": 4.26, "b": 16.739, "c": 4.175}, "sites": [["Nd", "4c", 0, 0.1052, 0.25], ["Rh", "4c", 0, 0.3198, 0.25], ["Si", "4c", 0, 0.4602, 0.25], ["Si", "4c", 0, 0.7505, 0.25]], "relaxed_in": "r²SCAN", "before_relaxation": {"source": "a calculated one from the Materials Project", "space_group": "Cmcm", "cell": {"a": 4.268, "b": 16.735, "c": 4.223}, "sites": [["Nd", "4c", 0, 0.1042, 0.25], ["Rh", "4c", 0, 0.3196, 0.25], ["Si", "4c", 0, 0.4609, 0.25], ["Si", "4c", 0, 0.7497, 0.25]]}}, "values": {"formation_energy_eV_per_atom": -0.993, "energy_above_hull_meV_per_atom": 6, "band_gap_eV": 0.0, "states_at_fermi_level_per_eV_per_atom": 0.44, "unenhanced_sommerfeld_coefficient_mJ_per_K2_per_mol_of_atoms": 1.04, "density_g_per_cm3": 6.77, "volume_Å3_per_atom": 18.6, "magnetic_order_without_4f_moments": "none", "dimensions_of_bonding": 3, "is_polar": false, "nearest_neighbours_Å": {"Rh–Si": 2.35, "Nd–Si": 3.18}, "neighbours": {"Nd": "10 Si (4 at 3.18, 2 at 3.19 and 4 at 3.23 Å) and 4 Rh at 3.24 Å", "Rh": "5 Si (1 at 2.35, 2 at 2.40 and 2 at 2.43 Å) and 4 Nd at 3.24 Å", "Si1": "1 Rh at 2.35 Å, 2 Si at 2.48 Å and 6 Nd (4 at 3.18 and 2 at 3.23 Å)", "Si2": "4 Rh (2 at 2.40 and 2 at 2.43 Å), 4 Si at 2.98 Å and 4 Nd (2 at 3.19 and 2 at 3.23 Å)"}, "shortest_distances_of_other_pairs_Å": {"Rh–Rh": 3.79}, "lowest_mixture_of_other_formulas": [{"formula": "Nd2Rh3Si5", "space_group": "Ibam", "share_of_atoms": 0.625, "formation_energy_eV_per_atom": -1.012, "structure_is_from": "the Materials Project"}, {"formula": "Nd2RhSi3", "space_group": "P6/mmm", "share_of_atoms": 0.375, "formation_energy_eV_per_atom": -0.977, "structure_is_from": "the Materials Project"}], "energy_above_that_mixture_meV_per_atom": 6}, "notes_on_the_results": {"notes": ["The relaxed crystal is itself among the listed phases, one from the Materials Project, and the Materials Project or the COD lists a sample in its space group.", "No lower state came from starting with parallel or opposed spins."]}, "run_times": {"relaxation_and_ground_state": ["The learned potential PET-OMat, first guess at the structure, which DFT may not use (8 atoms): 9 s on 4 vCPUs (AMD EPYC).", "Our DFT code, r²SCAN single point, 8 runs (8 atoms): from 7 s (280 k-points, light settings) to 30 s (280 k-points, spin-polarised, light settings) on 4 vCPUs, summing to 2.3 min.", "Our DFT code, r²SCAN single point, 4 runs (16 atoms, spin-polarised, light settings): from 11 s (140 k-points) to 26 s (144 k-points) on 16 vCPUs (AMD EPYC), summing to 64 s.", "Our DFT code, r²SCAN relaxation, 2 runs (8 atoms): 9 s (280 k-points, 5 steps) and 10 s (576 k-points, 4 steps) on 16 vCPUs (AMD EPYC).", "Our DFT code, r²SCAN single point with band energies (8 atoms, 320 k-points, bands at 258 k-points): 10 s on 16 vCPUs (AMD EPYC).", "Together these used 35 vCPU-minutes."]}}